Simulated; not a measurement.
{"formula": "V2O3", "space_group": "C2/c", "property": "quasiparticle band gap", "method": {"name": "G₀W₀ from HSE06, without phonons or spin–orbit coupling, but for the values that name the coupling", "program": "VASP 6.6.1", "known_error": "In our tests on 15 magnetic insulators of 3d metals, G₀W₀ from HSE06 was within 0.45 eV of the measured gap, mostly an optical one, in five of divalent manganese, and 0.8 to 1.8 eV too wide in the others, but in one more, which r²SCAN leaves nearly without a gap, it was 1.1 eV too narrow."}, "notes": ["The d orbitals of V are filled as in the ground state, but neither HSE06 nor G₀W₀ has a U.", "Whether the gap is direct is judged in the zone of the magnetic cell, which is twice as large as the crystal's primitive cell and folds its bands.", "HSE06 can hold up moments and open a false gap in a compound that is really a metal, as many with one d electron or a mixed valence are.", "VASP gives the quasiparticle levels, in the ground state's magnetic order, and our own scripts extrapolate them in k-points and basis and interpolate them between k-points.", "The remaining notes are on the crystal's structure and ground state.", "r²SCAN+U can choose the wrong magnetic order, or give one to a crystal that really has none.", "With a U, an order of the d orbitals can distort a crystal far more than it really does."], "caution": "Some of these results are doubtful; see the notes after them.", "structure": {"cell": {"a": 8.631, "b": 5.074, "c": 5.545, "beta": 123.34}, "sites": [["V", "8f", 0.0955, 0.2469, 0.0482], ["O", "4e", 0, 0.0696, 0.25], ["O", "8f", 0.1527, 0.4, 0.7579]], "relaxed_in": "r²SCAN+U (U = 1 eV on V)", "starting_structure": "a measured one from the Crystallography Open Database"}, "values": {"band_gap_eV": 2.25, "gap_type": "indirect, but nearly direct", "least_direct_gap_eV": 2.32, "numerical_error_eV": 0.15, "band_gap_with_spin_orbit_eV": 2.25, "band_gap_in_HSE06_eV": 2.15, "quasiparticle_weight_at_valence_top": 0.74, "quasiparticle_weight_at_conduction_bottom": 0.75}, "measured": ["The measured band gap is 0.6 eV, at an unstated temperature, taken here to be of the form with space group C2/c (quoted by Kuklin et al., Molecules, 2022).", "A measured gap includes the effects of vibrations and of spin–orbit coupling, which usually narrow it, and an optical one is lower again by the exciton's binding. Where the gap is indirect, a value that isn't said to be direct or indirect may be the lowest direct gap.", "Measured: optical gap 0.66 eV (monoclinic, low-temperature insulating phase)."], "ground_state": {"method": "r²SCAN+U", "program": "our DFT code", "energy_above_hull_meV_per_atom": 0, "band_gap_eV": 0.77, "magnetic_order": "antiferromagnetic", "kind_of_order_is_decided_in_this_method": false}, "notes_on_the_results": {"notes": ["Other k-points, in another valley or along a flat band, lie so near an edge in energy that whether the gap is direct is too close to tell.", "By their charge within the atoms' spheres, the states at the top are 68% V d and 20% O p, and those at the bottom 69% V d. In these runs HSE06's own gap is 2.15 eV. The electrons' permittivity ε∞, in the RPA on HSE06's orbitals, is 4.9 on the finest mesh. The quasiparticles' weights Z are 0.74 at the top and 0.75 at the bottom.", "Convergence: meshes of 8 and 12 k-points, with the screening and the empty bands cut off at 100 eV, put the two edge states 2.22 eV apart. Extrapolating the mesh changes that by −0.01 eV, and extrapolating the basis by +0.05 eV. These steps are numerical, and only their sum is G₀W₀'s gap. The basis's effect was found by G₀W₀ from r²SCAN+U on a coarse mesh, with cutoffs of up to 390 eV, and carried to these states by a fit on their orbitals. The gap's numerical error is about ±0.15 eV, mostly from the basis.", "With spin–orbit coupling and the spins along c, the gap is 2.25 eV. The shifts are those of like states in PBEsol+U, at the edges' k-points and others near them in energy. They are found in a fixed potential, so any reordering of the d orbitals is left out.", "The remaining notes are on the crystal's structure and ground state.", "The crystal's relaxation began in space group R-3c with 10 atoms in the primitive cell, and didn't keep that symmetry.", "The magnetic order is undecided, since the states that were compared may fill their orbitals differently.", "Against the structure on which the magnetic orders were first compared, the lowest one's relaxation strains the crystal by up to 2.5% and shifts atoms by up to 0.07 Å."]}, "run_times": {"this_property": ["Our DFT code, r²SCAN+U single point with band energies (20 atoms, 200 k-points, bands at 4 k-points, spin-polarised): 20 s on 16 vCPUs (AMD EPYC)."]}}